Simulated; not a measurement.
{"formula": "KBaHgBi", "space_group": "F-43m", "property": "Bader charges", "method": {"name": "r²SCAN+rVV10, with Bader's analysis of the density", "program": "our DFT code", "known_error": "In our tests on over 100 crystals, our DFT code's and VASP's mean charges of an element differed by 0.01 e in the median, and by about 0.3 e at most, in perchlorates, where our DFT code's match a calculation with all the electrons."}, "notes": ["A Bader charge is not an oxidation state: in a salt it's usually smaller, and in an alloy it also counts how the atoms share the space.", "Our own script averages the atoms' charges, and gives any maximum of the density on a bond between two like atoms of a non-metal or metalloid to those atoms.", "The values leave out spin–orbit coupling.", "The remaining notes are on the crystal's structure and ground state.", "The ground state's two gaps alone don't show whether spin–orbit coupling has inverted the bands.", "Without spin–orbit coupling, the gap in r²SCAN+rVV10 of a compound of Pb, Bi or Po can be far wider than the real one, as it is in PbTe and Bi₂Te₃.", "With spin–orbit coupling a gap in r²SCAN+rVV10 is usually too narrow, unless the bands are inverted, so it needn't be nearer the real one than the gap without."], "structure": {"cell": {"a": 8.329}, "sites": [["K", "4a", 0, 0, 0], ["Ba", "4b", 0.5, 0.5, 0.5], ["Hg", "4c", 0.25, 0.25, 0.25], ["Bi", "4d", 0.75, 0.75, 0.75]], "relaxed_in": "r²SCAN+rVV10", "starting_structure": "a calculated one from the Open Quantum Materials Database"}, "values": {"mean_charges_e": {"K": 0.72, "Ba": 1.25, "Hg": -0.47, "Bi": -1.51}, "mean_basin_volumes_Å3": {"K": 21.3, "Ba": 30.3, "Hg": 39.0, "Bi": 53.8}}, "ground_state": {"method": "r²SCAN+rVV10", "program": "our DFT code", "energy_above_hull_meV_per_atom": 0, "magnetic_order": "none"}, "run_times": {"this_property": ["Our DFT code, r²SCAN+rVV10 single point with Bader charges (4 atoms, 7×7×7 k-mesh): 14 s on 4 vCPUs (Intel Xeon)."]}}